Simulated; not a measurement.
{"formula": "SrCaSn", "space_group": "Pnma", "property": "lattice thermal conductivity", "of": {"temperature_K": 600}, "method": {"name": "the phonons' Boltzmann equation with three-phonon, four-phonon and isotope scattering, and wave-like tunnelling between branches, on forces from r²SCAN", "program": "The DFT code, phono3py 4.13 and FourPhonon 1.3, with our own scripts for the force constants", "known_error": "In our test of r²SCAN near 300 K on 44 crystals that are bonded in three dimensions, it lay typically 13% above single crystals' measured values and 50% above polycrystals', and one in ten was off by a factor of 2."}, "notes": ["The conductivity is a mean over directions, for the perfect lattice as it is at 0 K, whether or not that survives to this temperature.", "The force constants were fitted to the forces in 118 randomly displaced supercells, with Born charges found by perturbation theory with r²SCAN.", "The strongest bonds set the cubic forces' share, which says little of a loosely held atom.", "The carriers' medians are weighted by the heat that each mode carries, and that of the free path needn't be the product of the other two. These medians follow whichever modes still carry the heat, so more scattering can raise them.", "Branches are counted from the lowest at each wavevector.", "The phonons' mesh has 637 wavevectors, and a listed mode's share of the heat is that of all its equivalent wavevectors together. The modes nearest Γ also stand for the longer waves that the mesh misses, so their shares, and those of the lowest frequencies, depend on the mesh. The four-phonon rates are sampled at random, so the lifetime and share of a mode that is scattered mostly that way can be far off.", "Tunnelling between branches is in the conductivity, and is left out of the shares of the heat and of the medians.", "The grains' walls are taken to scatter every phonon. The values by axis within one grain have the bulk crystal's tunnelling.", "Wavevectors q are in the reciprocal axes of the conventional cell.", "The values leave out spin–orbit coupling."], "structure": {"cell": {"a": 8.455, "b": 5.17, "c": 9.609}, "sites": [["Sr", "4c", 0.0211, 0.25, 0.1821], ["Ca", "4c", 0.1488, 0.25, 0.5714], ["Sn", "4c", 0.2652, 0.25, 0.8916]], "relaxed_in": "r²SCAN", "starting_structure": "a measured one from the Crystallography Open Database"}, "values": {"conductivity_W_per_m_K": 1.0, "conductivity_by_axis_W_per_m_K": {"a": 0.93, "b": 1.1, "c": 0.99}, "isotopically_pure_conductivity_W_per_m_K": 1.0, "conductivity_in_100_nm_grains_W_per_m_K": 0.85, "conductivity_by_axis_within_one_100_nm_grain_W_per_m_K": {"a": 0.79, "b": 0.93, "c": 0.84}, "frequency_below_which_heat_is_carried_in_100_nm_grains_cm-1": {"50%": 45, "90%": 83}, "percent_of_heat_by_the_lowest_three_branches_in_100_nm_grains": 68, "lattice_thermal_diffusivity_mm2_per_s": 0.85, "isochoric_heat_capacity_MJ_per_m3_K": 1.17, "heat_carriers": {"median_free_path_nm": 12, "median_speed_km_per_s": 2.0, "median_lifetime_ps": 6.0, "percent_of_heat_capacity_that_carries_half_the_heat": 1.5}, "frequency_below_which_heat_is_carried_cm-1": {"50%": 42, "90%": 78}, "percent_of_heat_by_frequency_cm-1": {"0 to 20": 16, "20 to 30": 14, "30 to 40": 16, "40 to 50": 18, "50 to 60": 14, "60 to 70": 8, "70 to 80": 4, "80 to 90": 3, "90 to 100": 2, "over 100": 4}, "percent_of_heat_by_branch": {"1": 24, "2": 20, "3": 28, "4": 6, "5": 5, "6": 2, "7 to 36": 14}, "modes_that_carry_the_most_heat": [{"branch": 3, "at": "q = (0, 0, 1/7)", "equivalent_wavevectors": 2, "frequency_cm-1": 19, "speed_km_per_s": 3.7, "lifetime_ps": 34, "percent_of_heat": 2.8}, {"branch": 3, "at": "q = (1/7, 1/13, 1/7)", "equivalent_wavevectors": 8, "frequency_cm-1": 35, "speed_km_per_s": 3.7, "lifetime_ps": 8.3, "percent_of_heat": 2.4}, {"branch": 3, "at": "q = (1/7, 0, 0)", "equivalent_wavevectors": 2, "frequency_cm-1": 20, "speed_km_per_s": 3.5, "lifetime_ps": 23, "percent_of_heat": 2.1}, {"branch": 3, "at": "q = (0, 1/13, 0)", "equivalent_wavevectors": 2, "frequency_cm-1": 19, "speed_km_per_s": 3.8, "lifetime_ps": 22, "percent_of_heat": 2.0}, {"branch": 3, "at": "q = (1/7, 0, 1/7)", "equivalent_wavevectors": 4, "frequency_cm-1": 27, "speed_km_per_s": 3.5, "lifetime_ps": 13, "percent_of_heat": 1.9}, {"branch": 3, "at": "q = (0, 1/13, 1/7)", "equivalent_wavevectors": 4, "frequency_cm-1": 29, "speed_km_per_s": 3.9, "lifetime_ps": 10, "percent_of_heat": 1.7}, {"branch": 1, "at": "q = (1/7, 1/13, 0)", "equivalent_wavevectors": 4, "frequency_cm-1": 16, "speed_km_per_s": 2.1, "lifetime_ps": 29, "percent_of_heat": 1.4}, {"branch": 3, "at": "q = (1/7, 1/13, 0)", "equivalent_wavevectors": 4, "frequency_cm-1": 30, "speed_km_per_s": 3.9, "lifetime_ps": 8.1, "percent_of_heat": 1.4}], "heat_capacity_weighted_anharmonic_linewidth_percent_of_frequency": 3.2, "cubic_forces_at_classical_thermal_displacements_percent_of_harmonic": 26, "four_phonon_percent_of_heat_carrying_phonons_scattering": 19, "tunnelling_percent_of_conductivity": 14}, "ground_state": {"method": "r²SCAN", "program": "dft", "energy_above_hull_meV_per_atom": 0, "magnetic_order": "none"}, "notes_on_the_results": {"notes": ["The conductivity would be 25% higher without four-phonon scattering, and unchanged in the relaxation-time approximation.", "Our own correction for the longest sound waves, which phono3py's mesh samples poorly, gives 9% of the conductivity.", "Tunnelling isn't calculated again for the mean values without four-phonon scattering, with one isotope of each element and in grains, but is held at 0.14 W/(m K).", "By the fitted force constants, the lowest optical mode at Γ is 64 cm⁻¹, moving the atoms mostly along b, with 69% of its kinetic energy on Sn and 22% on Sr; and the lowest mode of the waves that double the cell, at q = (0, 0, 1/2), is 38 cm⁻¹, moving the atoms mostly along a, with 51% of its kinetic energy on Sn, 35% on Sr and 14% on Ca. Under 40 cm⁻¹ the fit can be off by tens of cm⁻¹, and can hide a weak instability.", "A separate calculation of its harmonic spectrum, by frozen waves, found no imaginary mode at its own wavevectors.", "The remaining notes are on the crystal's structure and ground state.", "At its size, the gap in r²SCAN is typically 20 to 40% too narrow, by our tests, and can be under half the real one."]}, "run_times": {"this_property": ["Drawing of randomly displaced supercells: 1 s on 4 vCPUs (Intel Xeon).", "r²SCAN single point, 122 runs: from 10 s (48 atoms, 4 k-points) to 1.9 min (60 atoms, 8 k-points) on 16 vCPUs, summing to 43 min.", "r²SCAN DFPT permittivity and Born charges with their ground state (12 atoms, 90 k-points, further k-points of its own for the field's response): 88 s on 16 vCPUs (AMD EPYC).", "phono3py and FourPhonon, phonon Boltzmann transport with three-phonon scattering and randomly sampled four-phonon processes, after a fit of force constants to given forces (12 atoms, 637 three-phonon q-points): 2.3 min on 16 vCPUs (AMD EPYC).", "Together these used 12 vCPU-hours."]}}